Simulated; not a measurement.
{"formula": "Cs3Nd2DyO6", "space_group": "C2/m", "property": "relaxed structure and formation energy", "method": {"name": "r²SCAN", "program": "our DFT code", "known_error": "On compounds of trivalent lanthanides with 4f in the core in our tests, it missed measured volumes by 1.5% and five formation enthalpies by 0.1 eV per atom on average. Its competing phases and elements may have used any of our builds. Put on one zero, their energies agreed within 0.13 meV per atom in nine of ten, but about one magnetic run in fifty ended in another state."}, "notes": ["A learned potential took the relaxation's first steps, and DFT finished it. No distortion of lower symmetry was looked for, except any that an order of spins or orbitals brings, so the crystal may be unstable against one.", "The hull is built from a list of measured and predicted phases of these elements, in the same method. Most of those were relaxed by a learned potential and then loosely by DFT, which in a few left the potential's cell as it was.", "A label such as Cs1 counts that element's sites, in the structure's order.", "The formation energy is relative to bcc Cs, double hcp Nd, hcp Dy (taken without spin, though weak 5d moments would lower that metal by about 20 meV per atom in r²SCAN with 4f frozen) and O₂ molecules.", "Our list of phases has no other structure of this formula, so none was compared.", "Nd and Dy are calculated as trivalent, with their 4f electrons held in the core, so those moments and levels are left out. Their PAW files are pslibrary's, regenerated with an added f projector that was set by agreement with VASP.", "Holding 4f in the core leaves false steps in formation energy from one lanthanide to the next. In our tests against measurement, and relative to La₂O₃, the sesquioxides in plain r²SCAN are bound too weakly by 0.4 eV for each Pr, 0.25 for Nd and 0.1 for Sm, and too strongly by up to 0.1 for Tb to Er and 0.2 for Tm. Gd's and Lu's, with 4f in the valence, are 0.15 and 0.2 too weak on that scale. The steps are smaller in alloys. The energy above the hull mostly cancels these steps. A frozen 4f shell overstates the lanthanides' contraction. In our r²SCAN tests against measured cells, insulators' volumes were typically 2% too large with Pr or Nd and 1 to 2% too small with Dy to Tm, against 0.5% too large with Y, La or Lu.", "The gap in r²SCAN is usually too narrow, but the 4f levels that are left out, above all Pr's and Tb's, can really lie inside a wide gap, and make the real one narrower still."], "values": {"formation_energy_eV_per_atom": -2.797, "energy_above_hull_meV_per_atom": 8, "band_gap_eV": 3.05, "gap_is_direct": false, "least_direct_gap_eV": 3.1, "density_g_per_cm3": 6.65, "volume_Å3_per_atom": 19.67, "magnetic_order_without_4f_moments": "none", "dimensions_of_bonding": 3, "is_polar": false, "nearest_neighbours_Å": {"Dy–O": 2.33, "Nd–O": 2.43, "Cs–O": 3.07}, "neighbours": {"Cs1": "6 O (4 at 3.08 and 2 at 3.15 Å)", "Cs2": "6 O (2 at 3.07, 2 at 3.08 and 2 at 3.16 Å)", "Nd": "6 O at 2.43 Å [NdO₆ octahedron, angles 79 to 99°]", "Dy": "6 O (4 at 2.33 and 2 at 2.34 Å) [DyO₆ octahedron, angles 83 to 97°]", "O1": "1 Dy at 2.34 Å, 2 Nd at 2.43 Å and 3 Cs (2 at 3.07 and 1 at 3.15 Å)", "O2": "1 Dy at 2.33 Å, 2 Nd at 2.43 Å and 3 Cs (2 at 3.08 and 1 at 3.16 Å)"}, "shortest_distances_of_other_pairs_Å": {"Cs–Cs": 3.62, "Nd–Dy": 3.63, "Nd–Nd": 3.63}, "lowest_mixture_of_other_formulas": [{"formula": "CsNdO2", "space_group": "P6_3/mmc", "share_of_atoms": 0.667, "formation_energy_eV_per_atom": -2.752, "structure_is_from": "the Materials Project"}, {"formula": "CsDyO2", "space_group": "P6_3/mmc", "share_of_atoms": 0.333, "formation_energy_eV_per_atom": -2.91, "structure_is_from": "the Materials Project"}], "energy_above_that_mixture_meV_per_atom": 8}, "structure": {"cell": {"a": 6.29, "b": 10.894, "c": 7.202, "beta": 106.91}, "sites": [["Cs", "2a", 0, 0, 0], ["Cs", "4g", 0, 0.3341, 0], ["Nd", "4h", 0, 0.1667, 0.5], ["Dy", "2d", 0, 0.5, 0.5], ["O", "4i", 0.234, 0, 0.6688], ["O", "8j", 0.2171, 0.3389, 0.6681]], "relaxed_in": "r²SCAN", "before_relaxation": {"source": "a calculated one from the Alexandria database", "space_group": "C2/m", "cell": {"a": 6.335, "b": 10.974, "c": 7.247, "beta": 106.92}, "sites": [["Cs", "2a", 0, 0, 0], ["Cs", "4g", 0, 0.3341, 0], ["Nd", "4h", 0, 0.1667, 0.5], ["Dy", "2d", 0, 0.5, 0.5], ["O", "4i", 0.2327, 0, 0.6682], ["O", "8j", 0.2175, 0.3384, 0.6676]]}}, "notes_on_the_results": {"notes": ["Through its 6 O, Nd shares edges with 3 Nd and 3 Dy. Through its 6 O, Dy shares edges with 6 Nd. That count leaves out Cs.", "No moments survive from a start with parallel spins.", "The band gap is indirect, from Γ to the zone-boundary point k = (0, 1, 0). The least direct gap lies at the zone-boundary point k = (0, 1, 0). Here k is in the reciprocal axes of the conventional cell."]}, "run_times": {"relaxation_and_ground_state": ["The learned potential PET-OMat, first guess at the structure, which DFT may not use (12 atoms): 9 s on 4 vCPUs (AMD EPYC).", "Our DFT code, r²SCAN single point, 2 runs (12 atoms): 12 s (45 k-points, spin-polarised) and 29 s (180 k-points) on 4 vCPUs (Intel Xeon).", "Our DFT code, r²SCAN relaxation (12 atoms, 45 k-points, 6 steps): 13 s on 4 vCPUs (Intel Xeon).", "Our DFT code, r²SCAN single point with band energies, 2 runs (12 atoms, 45 k-points): 8 s (bands at 91 k-points) and 13 s (bands at 108 k-points) on 16 vCPUs (Intel Xeon).", "Our DFT code, r²SCAN single point with band energies (12 atoms, 45 k-points, bands at 44 k-points): 14 s on 4 vCPUs (Intel Xeon).", "Together these used 11 vCPU-minutes."]}}